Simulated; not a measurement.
{"formula": "C14H10N2O2", "space_group": "P-1", "property": "refractive index and optical absorption", "method": {"name": "r²SCAN+rVV10 by independent particles, moved to HSE06's gap, without excitons, local fields, phonons or spin–orbit coupling", "program": "dft", "known_error": "In our tests on three crystals of molecules or rare-gas atoms the refractive index was 6 to 9% too high, partly because their relaxed cells are denser than the measured ones."}, "notes": ["Local fields, which are strong in a molecule or a molecular ion, would lower the index most along its bonds, and can halve the birefringence, though they hardly changed a carbonate's.", "The onsets rest on HSE06's gap, which is too narrow in such crystals, and leave out excitons, which lower a real edge and so take back much of that error, or reverse it. In our two tests, that gap lay 0.3 and 0.4 eV above the measured edge of absorption.", "Coordinates of k are in the reciprocal axes of the conventional cell."], "caution": "The crystal's structure or ground state is in some doubt; see the notes after the results.", "values": {"refractive_index_at_long_wavelengths": 2.0, "electronic_permittivity": 4.01, "refractive_index_at_589_nm": 2.3, "refractive_index_at_589_nm_by_polarisation": {"at 37° from a": 1.6, "at 10° from b": 1.98, "at 54° from a": 3.07}, "birefringence_at_long_wavelengths": 0.918, "birefringence_at_589_nm": 1.477, "abbe_number": null, "onset_of_direct_absorption_at_1_per_μm_eV": 2.48, "onset_above_band_gap_eV": 0.02, "onset_of_direct_absorption_at_10_per_μm_eV": 2.53, "direct_absorption_at_589_nm_per_μm": 0, "efficiency_of_an_ideal_solar_cell_0.5_μm_thick_by_direct_absorption_percent": 12.7}, "structure": {"cell": {"a": 8.011, "b": 8.831, "c": 8.896, "alpha": 120.05, "beta": 100.33, "gamma": 89.68}, "sites": [["C", "2i", 0.0177, 0.2023, 0.306], ["C", "2i", 0.0393, 0.7059, 0.7815], ["C", "2i", 0.0525, 0.9647, 0.7564], ["C", "2i", 0.1679, 0.7845, 0.9313], ["C", "2i", 0.222, 0.3358, 0.9237], ["C", "2i", 0.2397, 0.9535, 0.993], ["C", "2i", 0.2652, 0.2098, 0.9854], ["C", "2i", 0.2944, 0.3016, 0.7624], ["C", "2i", 0.3087, 0.7814, 0.4524], ["C", "2i", 0.3693, 0.0708, 0.1379], ["C", "2i", 0.3819, 0.2246, 0.1258], ["C", "2i", 0.3975, 0.6351, 0.618], ["C", "2i", 0.4143, 0.789, 0.601], ["C", "2i", 0.4705, 0.0653, 0.2778], ["H", "2i", 0.0192, 0.4255, 0.2697], ["H", "2i", 0.0098, 0.0435, 0.6979], ["H", "2i", 0.083, 0.3349, 0.8938], ["H", "2i", 0.1194, 0.2622, 0.422], ["H", "2i", 0.2137, 0.7197, 0.0046], ["H", "2i", 0.2528, 0.1688, 0.65], ["H", "2i", 0.2539, 0.3945, 0.7197], ["H", "2i", 0.2705, 0.467, 0.0358], ["H", "2i", 0.4337, 0.317, 0.7942], ["H", "2i", 0.4595, 0.9532, 0.2953], ["O", "2i", 0.2986, 0.5054, 0.5186], ["O", "2i", 0.4965, 0.3645, 0.2403], ["N", "2i", 0.1795, 0.0413, 0.9034], ["N", "2i", 0.223, 0.7767, 0.3297]], "relaxed_in": "r²SCAN+rVV10", "starting_structure": "a measured one from the Crystallography Open Database"}, "ground_state": {"method": "r²SCAN+rVV10", "program": "dft", "energy_above_hull_meV_per_atom": 248, "magnetic_order": "none"}, "notes_on_the_results": {"notes": ["Every transition is moved up by 0.57 eV, which makes the least direct gap 2.48 eV, as in HSE06. The band gap in HSE06 is 2.46 eV, and without phonons nothing is absorbed between the two.", "The transition across r²SCAN+rVV10's least direct gap, at the zone-boundary point k = (0.5, 0, −0.5), is forbidden or nearly so: its Kane energy 2|p|²/m is under 0.01 eV. The first transition at that point whose mean Kane energy is 1 eV or more lies 0.25 eV higher. But absorption is strong just above that gap, so the transition across the least direct gap doesn't describe the edge.", "Some polarisation reaches 1 per μm at 2.48 eV, and each has done so by 3.27 eV. But they don't all reach it at once until 3.80 eV.", "Up to 9 eV, the mean ε₂, smoothed by 0.1 eV, has 5 peaks, of which the lowest in energy and the most prominent are 5.6 at 2.7 eV, 2.3 at 4.3 eV, 4.4 at 5.1 eV and 2.2 at 6.0 eV.", "The mean index rises by 0.8524 from 656 to 486 nm, for an Abbe number of 1.5, which doesn't count, since the crystal absorbs at or near those wavelengths.", "Sunlight (AM1.5G) offers 6.7 mA/cm² above the band gap of 2.46 eV, of which a film 500 nm thick on a mirror, with no reflection at its front, absorbs 6.4. With only the radiative loss of a perfect absorber with that gap, a film's efficiency would be 12.7%.", "The remaining notes are on the crystal's structure and ground state.", "Its volume ends 7% smaller than in the measured structure from which it began. The calculation leaves out thermal and zero-point expansion.", "In our tests on crystals of molecules, so narrow a gap in r²SCAN+rVV10 was typically 25 to 40% narrower than HSE06's, which may itself be too narrow."]}, "run_times": {"this_property": ["HSE06 single point with band energies (56 atoms, 3×3×3 k-mesh, bands at 9 k-points): 43 s on 32 vCPUs (Intel Xeon).", "r²SCAN+rVV10 single point with independent-particle optics (56 atoms, 36 k-points, 220 bands, k·p interpolation between the k-points): 81 s on 16 vCPUs (Intel Xeon).", "r²SCAN+rVV10 single point with independent-particle optics (56 atoms, 36 k-points, 1 k-point for the optics, 72 empty bands): 52 s on 16 vCPUs (Intel Xeon).", "Together these used 58 vCPU-minutes."]}}